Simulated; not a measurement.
{"formula": "K2Sr3Br8", "space_group": "C2/m", "property": "band gap under pressure", "method": {"name": "r²SCAN+rVV10, from cells of slightly less and more volume with the shape and atoms relaxed, at 0 K", "program": "dft", "known_error": "In our tests of r²SCAN on nine mostly stiff crystals without moments, the gap's dE/d ln V was on average 1.0 eV from the measured one and its dE/dP 7 meV per GPa, though a soft crystal's error per GPa can be many times that."}, "notes": ["The remaining notes are on the crystal's structure and ground state.", "The gap of a halide in r²SCAN+rVV10 is typically 25 to 35% too narrow, by our tests."], "values": {"gap_slope_with_pressure_meV_per_GPa": 138, "gap_slope_with_log_volume_eV": -2.01, "least_direct_gap_slope_with_log_volume_eV": -1.42, "hydrostatic_bulk_modulus_GPa": 14.6}, "structure": {"cell": {"a": 15.925, "b": 9.008, "c": 7.634, "beta": 109.78}, "sites": [["K", "4i", 0.2693, 0, 0.8445], ["Sr", "2a", 0, 0, 0], ["Sr", "4h", 0, 0.2606, 0.5], ["Br", "4i", 0.1087, 0, 0.4165], ["Br", "4i", 0.3823, 0, 0.561], ["Br", "8j", 0.1157, 0.229, 0.9044]], "relaxed_in": "r²SCAN+rVV10", "starting_structure": "a calculated one from the Alexandria database"}, "ground_state": {"method": "r²SCAN+rVV10", "program": "dft", "energy_above_hull_meV_per_atom": 66, "band_gap_eV": 5.09, "magnetic_order": "none"}, "notes_on_the_results": {"notes": ["With 2% less and more volume (steps of 0.02 in ln V), and the shape and atoms relaxed, the pressure changes by +0.31 and −0.28 GPa, which is a bulk modulus of 14.6 GPa. Each 1% of volume changes a by 0.39%, b by 0.34% and c by 0.29%, and the angles too.", "The r²SCAN+rVV10 gap changes by +39 meV when squeezed and by −42 meV when stretched, so dE/d ln V is −2.01 eV and dE/dP is 138.2 meV per GPa.", "The least direct gap changes by +28 meV when squeezed and by −29 meV when stretched, so its dE/d ln V is −1.42 eV and its dE/dP is 97.5 meV per GPa."]}, "run_times": {"this_property": ["r²SCAN+rVV10 relaxation in a fixed cell, 9 runs (13 atoms, 80 k-points): from 11 s (4 steps) to 25 s (1 step) on 16 vCPUs, summing to 2.7 min.", "r²SCAN+rVV10 single point with band energies, 3 runs (13 atoms, 24 k-points): from 5 s to 13 s (both of those: bands at 34 k-points) on 16 vCPUs, summing to 27 s.", "Together these used 51 vCPU-minutes."]}}